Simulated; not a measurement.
{"formula": "Sr2Ag3Sn6", "space_group": "P-62m", "property": "electric field gradients and quadrupole couplings", "method": {"name": "r²SCAN", "program": "dft", "known_error": "In our tests on 74 crystals, 83 quadrupole couplings of various elements lay typically 10% from the measured ones, and within 25% four times in five, though small ones can be far off."}, "notes": ["Spin–orbit coupling is left out, which can move the gradients at and beside Sn. In our tests it moved some heavy elements' by next to nothing, and Bi's in Bi₂Se₃ by over half.", "The remaining notes are on the crystal's structure and ground state.", "r²SCAN puts grey tin, the reference for Sn, about 0.1 eV per atom too far below white tin, the metal (against the real difference in Mehl et al., arXiv:2010.07168). So a metal's formation energy can be about 0.1 eV too high for each Sn atom, as our fit to measured intermetallics also finds, with a wide scatter. That changes its energy above the hull only where elemental Sn is a competing phase."], "caution": "Some of these results are doubtful; see the notes after them.", "structure": {"cell": {"a": 8.464, "c": 4.846}, "sites": [["Sr", "2c", "1/3", "2/3", 0], ["Ag", "3g", 0.3603, 0, 0.5], ["Sn", "3f", 0.2041, 0, 0], ["Sn", "3g", 0.6813, 0, 0.5]], "relaxed_in": "r²SCAN", "starting_structure": "a calculated one from the Alexandria database"}, "values": {"sites": null}, "ground_state": {"method": "r²SCAN", "program": "dft", "energy_above_hull_meV_per_atom": 100, "magnetic_order": "none"}, "notes_on_the_results": {"notes": ["The gradients are for atoms at rest. Vzz is the tensor's principal value of largest size, in 10²¹ V/m², and η its asymmetry. C_Q is the size of eQVzz/h, for ⁸⁷Sr, which has spin 9/2 and Q = +305 mb (Stone, IAEA, INDC(NDS)-0833, 2021). A site's number counts its element's sites in the structure's order. None is given as a value, since a gradient at Sr didn't settle.", "The gradient at Sr didn't settle, since its Vzz of about +0.06 changes by 0.04 on a coarser mesh of k-points.", "Vzz at other sites: Ag −3.35, Sn1 +4.49, Sn2 +10.4.", "At another element's site that isn't called unsure, a coarser mesh of k-points may change the gradient by up to a quarter, or by 0.04 × 10²¹ V/m² where it is small."]}, "run_times": {"this_property": ["r²SCAN single point with electric field gradients (11 atoms, 832 k-points): 13 s on 16 vCPUs (AMD EPYC).", "r²SCAN single point with electric field gradients (11 atoms, 360 k-points): 46 s on 4 vCPUs (Intel Xeon).", "Together these used 6.5 vCPU-minutes."]}}